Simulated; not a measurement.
{"formula": "Sr5Ca4", "space_group": "I4/mmm", "property": "Bader charges", "method": {"name": "r²SCAN, with Bader's analysis of the density", "program": "our DFT code", "known_error": "In our tests on over 100 crystals, our DFT code's and VASP's mean charges of an element differed by 0.01 e in the median, and by about 0.3 e at most, in perchlorates, where our DFT code's match a calculation with all the electrons."}, "notes": ["A Bader charge is not an oxidation state: in a salt it's usually smaller, and in an alloy it also counts how the atoms share the space.", "Our own script averages the atoms' charges, and gives any maximum of the density on a bond between two like atoms of a non-metal or metalloid to those atoms.", "Electrons between the atoms, as in an electride, count as an atom's unless the density has a maximum there."], "caution": "The crystal's structure or ground state is in some doubt; see the notes after the results.", "values": {"mean_charges_e": {"Sr": 0.57, "Ca": -0.68}, "mean_basin_volumes_Å3": {"Sr": 40.7, "Ca": 61.7}, "electrons_outside_the_atoms_per_formula_unit": 0.14}, "structure": {"cell": {"a": 12.41, "c": 5.884}, "sites": [["Sr", "2a", 0, 0, 0], ["Sr", "8h", 0.3309, 0.3309, 0], ["Ca", "8i", 0.3421, 0, 0]], "relaxed_in": "r²SCAN", "starting_structure": "a calculated one from the Alexandria database"}, "ground_state": {"method": "r²SCAN", "program": "our DFT code", "energy_above_hull_meV_per_atom": 27, "magnetic_order": "ferromagnetic", "kind_of_order_is_decided_in_this_method": false}, "notes_on_the_results": {"notes": ["The density has maxima away from the nuclei, whose 0.14 electrons per formula unit belong to no atom.", "The remaining notes are on the crystal's structure and ground state.", "The magnetic order is undecided, since the lowest states are too close to rank with confidence. DFT often gives a metal weak moments that the real one lacks, so this one's may not be real."]}, "run_times": {"this_property": ["Our DFT code, r²SCAN single point with Bader charges (9 atoms, 192 k-points, spin-polarised): 59 s on 16 vCPUs (AMD EPYC)."]}}